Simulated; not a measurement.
{"formula": "CoCr3(PO4)6", "space_group": "P1", "property": "electric field gradients and quadrupole couplings", "method": {"name": "r²SCAN+U (U = 2.3 eV on Co and 1 eV on Cr)", "program": "dft", "known_error": "In our tests on 74 crystals, none a known magnet or with a U, 83 quadrupole couplings lay typically 10% from the measured ones, but small ones can be far off, and in four salts with nearly degenerate d orbitals Fe's Mössbauer splittings were mostly 1.6 to 3 times too large."}, "notes": ["The gradients are for atoms at rest. Vzz is the tensor's principal value of largest size. A coupling is the size of eQVzz/h, for the isotope's tabulated quadrupole moment Q (Stone, IAEA, INDC(NDS)-0833, 2021). A site's number counts its element's sites in the structure's order.", "The gradients are those of the magnetic state, whose order, uneven filling of the orbitals or slight distortion can give a site a gradient or an asymmetry that the structure's symmetry forbids. Where it makes a site's atoms differ, the largest is given. An NQR line leaves out the hyperfine field of that order, which would split it.", "The remaining notes are on the crystal's structure and ground state.", "r²SCAN+U can choose the wrong magnetic order, or give one to a crystal that really has none.", "With a U, an order of the d orbitals can distort a crystal far more than it really does."], "caution": "Some of these results are doubtful; see the notes after them.", "structure": {"cell": {"a": 8.197, "b": 8.204, "c": 8.567, "alpha": 90.14, "beta": 118.36, "gamma": 119.88}, "sites": [["Co", "1a", 0, 0, 0], ["Cr", "1a", 0.0093, 0.5026, 0.51], ["Cr", "1a", 0.5593, 0.7746, 0.3453], ["Cr", "1a", 0.5721, 0.279, 0.8618], ["P", "1a", 0.0646, 0.8868, 0.6807], ["P", "1a", 0.0668, 0.667, 0.1789], ["P", "1a", 0.5027, 0.6069, 0.6816], ["P", "1a", 0.5063, 0.3911, 0.1766], ["P", "1a", 0.778, 0.1056, 0.1763], ["P", "1a", 0.7898, 0.1715, 0.6803], ["O", "1a", 0.0135, 0.8193, 0.1534], ["O", "1a", 0.0355, 0.8702, 0.8441], ["O", "1a", 0.1079, 0.6365, 0.3691], ["O", "1a", 0.1236, 0.738, 0.6648], ["O", "1a", 0.2578, 0.0908, 0.7107], ["O", "1a", 0.2755, 0.5256, 0.6616], ["O", "1a", 0.2867, 0.7397, 0.1901], ["O", "1a", 0.3297, 0.1908, 0.1617], ["O", "1a", 0.4546, 0.5449, 0.1992], ["O", "1a", 0.473, 0.6314, 0.4953], ["O", "1a", 0.5288, 0.4071, 0.0098], ["O", "1a", 0.56, 0.4537, 0.7208], ["O", "1a", 0.596, 0.1256, 0.0206], ["O", "1a", 0.6181, 0.1513, 0.7197], ["O", "1a", 0.652, 0.9031, 0.1965], ["O", "1a", 0.655, 0.005, 0.4973], ["O", "1a", 0.6677, 0.8015, 0.8374], ["O", "1a", 0.7327, 0.4651, 0.3564], ["O", "1a", 0.8523, 0.8313, 0.4969], ["O", "1a", 0.8892, 0.4675, 0.0243], ["O", "1a", 0.9021, 0.3726, 0.6494], ["O", "1a", 0.9031, 0.2626, 0.3604], ["O", "1a", 0.9503, 0.1289, 0.1382], ["O", "1a", 0.9804, 0.1681, 0.8363]], "relaxed_in": "r²SCAN+U (U = 2.3 eV on Co and 1 eV on Cr)", "starting_structure": "a calculated one from the Alexandria database"}, "values": {"sites": {"Co": {"Vzz_1e21_V_per_m2": 18.3, "asymmetry": 0.06, "Vzz_axis": "towards a neighbouring O", "isotope": "59Co", "quadrupole_coupling_size_MHz": 186, "highest_NQR_line_MHz": 39.9}, "Cr1": {"Vzz_1e21_V_per_m2": -2.34, "asymmetry": 0.44, "isotope": "53Cr", "quadrupole_coupling_size_MHz": 8.47, "highest_NQR_line_MHz": 4.37}, "Cr2": {"Vzz_1e21_V_per_m2": 4.62, "asymmetry": 0.41, "isotope": "53Cr", "quadrupole_coupling_size_MHz": 16.7, "highest_NQR_line_MHz": 8.61}, "Cr3": {"Vzz_1e21_V_per_m2": 5.72, "asymmetry": 0.73, "isotope": "53Cr", "quadrupole_coupling_size_MHz": 20.8, "highest_NQR_line_MHz": 11.3}, "P1": {"Vzz_1e21_V_per_m2": 1.57, "asymmetry": 0.42}, "P2": {"Vzz_1e21_V_per_m2": -2.66, "asymmetry": 0.97}, "P3": {"Vzz_1e21_V_per_m2": 1.83, "asymmetry": 0.91}, "P4": {"Vzz_1e21_V_per_m2": -3.04, "asymmetry": 0.88}, "P5": {"Vzz_1e21_V_per_m2": 1.42, "asymmetry": 0.96}, "P6": {"Vzz_1e21_V_per_m2": -2.1, "asymmetry": 0.78}, "O1": {"Vzz_1e21_V_per_m2": 8.83, "asymmetry": 0.5, "isotope": "17O", "quadrupole_coupling_size_MHz": 5.46, "highest_NQR_line_MHz": 1.57}, "O2": {"Vzz_1e21_V_per_m2": 9.26, "asymmetry": 0.61, "isotope": "17O", "quadrupole_coupling_size_MHz": 5.73, "highest_NQR_line_MHz": 1.62}, "O3": {"Vzz_1e21_V_per_m2": 9.15, "asymmetry": 0.32, "isotope": "17O", "quadrupole_coupling_size_MHz": 5.66, "highest_NQR_line_MHz": 1.67}, "O4": {"Vzz_1e21_V_per_m2": 8.39, "asymmetry": 0.39, "isotope": "17O", "quadrupole_coupling_size_MHz": 5.19, "highest_NQR_line_MHz": 1.51}, "O5": {"Vzz_1e21_V_per_m2": 9.63, "asymmetry": 0.04, "isotope": "17O", "quadrupole_coupling_size_MHz": 5.96, "highest_NQR_line_MHz": 1.79}, "O6": {"Vzz_1e21_V_per_m2": 8.06, "asymmetry": 0.4, "isotope": "17O", "quadrupole_coupling_size_MHz": 4.99, "highest_NQR_line_MHz": 1.45}, "O7": {"Vzz_1e21_V_per_m2": 8.98, "asymmetry": 0.18, "isotope": "17O", "quadrupole_coupling_size_MHz": 5.56, "highest_NQR_line_MHz": 1.66}, "O8": {"Vzz_1e21_V_per_m2": 8.76, "asymmetry": 0.27, "isotope": "17O", "quadrupole_coupling_size_MHz": 5.42, "highest_NQR_line_MHz": 1.6}, "O9": {"Vzz_1e21_V_per_m2": 8.71, "asymmetry": 0.04, "isotope": "17O", "quadrupole_coupling_size_MHz": 5.39, "highest_NQR_line_MHz": 1.62}, "O10": {"Vzz_1e21_V_per_m2": 10.1, "asymmetry": 0.12, "isotope": "17O", "quadrupole_coupling_size_MHz": 6.27, "highest_NQR_line_MHz": 1.88}, "O11": {"Vzz_1e21_V_per_m2": 9.62, "asymmetry": 0.38, "isotope": "17O", "quadrupole_coupling_size_MHz": 5.96, "highest_NQR_line_MHz": 1.74}, "O12": {"Vzz_1e21_V_per_m2": 9.27, "asymmetry": 0.32, "isotope": "17O", "quadrupole_coupling_size_MHz": 5.74, "highest_NQR_line_MHz": 1.69}, "O13": {"Vzz_1e21_V_per_m2": 9.38, "asymmetry": 0.46, "isotope": "17O", "quadrupole_coupling_size_MHz": 5.8, "highest_NQR_line_MHz": 1.68}, "O14": {"Vzz_1e21_V_per_m2": 9.75, "asymmetry": 0.15, "isotope": "17O", "quadrupole_coupling_size_MHz": 6.03, "highest_NQR_line_MHz": 1.8}, "O15": {"Vzz_1e21_V_per_m2": 10.3, "asymmetry": 0.53, "isotope": "17O", "quadrupole_coupling_size_MHz": 6.39, "highest_NQR_line_MHz": 1.83}, "O16": {"Vzz_1e21_V_per_m2": 9.7, "asymmetry": 0.35, "isotope": "17O", "quadrupole_coupling_size_MHz": 6.01, "highest_NQR_line_MHz": 1.76}, "O17": {"Vzz_1e21_V_per_m2": 8.35, "asymmetry": 0.88, "isotope": "17O", "quadrupole_coupling_size_MHz": 5.17, "highest_NQR_line_MHz": 1.39}, "O18": {"Vzz_1e21_V_per_m2": 9.66, "asymmetry": 0.36, "isotope": "17O", "quadrupole_coupling_size_MHz": 5.98, "highest_NQR_line_MHz": 1.75}, "O19": {"Vzz_1e21_V_per_m2": 10.4, "asymmetry": 0.46, "isotope": "17O", "quadrupole_coupling_size_MHz": 6.44, "highest_NQR_line_MHz": 1.86}, "O20": {"Vzz_1e21_V_per_m2": 9.62, "asymmetry": 0.4, "isotope": "17O", "quadrupole_coupling_size_MHz": 5.96, "highest_NQR_line_MHz": 1.74}, "O21": {"Vzz_1e21_V_per_m2": 9.0, "asymmetry": 0.17, "isotope": "17O", "quadrupole_coupling_size_MHz": 5.57, "highest_NQR_line_MHz": 1.66}, "O22": {"Vzz_1e21_V_per_m2": 9.92, "asymmetry": 0.21, "isotope": "17O", "quadrupole_coupling_size_MHz": 6.14, "highest_NQR_line_MHz": 1.83}, "O23": {"Vzz_1e21_V_per_m2": 9.74, "asymmetry": 0.37, "isotope": "17O", "quadrupole_coupling_size_MHz": 6.03, "highest_NQR_line_MHz": 1.76}, "O24": {"Vzz_1e21_V_per_m2": 8.37, "asymmetry": 0.59, "isotope": "17O", "quadrupole_coupling_size_MHz": 5.18, "highest_NQR_line_MHz": 1.47}}}, "ground_state": {"method": "r²SCAN+U", "program": "dft", "energy_above_hull_meV_per_atom": 108, "magnetic_order": "ferromagnetic", "kind_of_order_is_decided_in_this_method": false}, "notes_on_the_results": {"notes": ["By Löwdin's projections, Co's d orbitals hold 6.75 electrons, and dxy + dx²−y² − (dxz + dyz)/2 − dz² is +0.71, with z along the axis of Vzz. These counts move charge from anions to cations, so they compare only between sites with like neighbours, and to about 0.03 electron. A positive imbalance makes Vzz more positive, but uneven p orbitals, which aren't counted, often outweigh it.", "At Cr1, Cr2, Cr3, P1, P2, P3, P4, P5, P6, O1, O2, O3, O4, O5, O6, O7, O8, O9, O10, O11, O12, O13, O14, O15, O16, O17, O18, O19, O20, O21, O22, O23 and O24, a coarser mesh of k-points may change the gradient by up to a quarter, or by 0.04 × 10²¹ V/m² where it is small.", "Where the asymmetry is near 1, Vzz's sign and axis say little.", "The remaining notes are on the crystal's structure and ground state.", "The crystal's relaxation began in space group R3 with 34 atoms in the primitive cell, and didn't keep that symmetry.", "The electrons with a U may settle in several states, and this is the lowest that a search found in this cell.", "The crystal comes out as a metal with its U, which suits insulators: a U favours moments, and an order of charges or orbitals that would open a gap can be missed."]}, "run_times": {"this_property": ["r²SCAN+U single point with electric field gradients, 2 runs (34 atoms, spin-polarised): 4.2 min (5×5×5 k-mesh) and 15 min (294 k-points) on 16 vCPUs.", "r²SCAN+U single point (34 atoms, 6×6×6 k-mesh, spin-polarised): 14 min on 16 vCPUs (Intel Xeon).", "Together these used 9.1 vCPU-hours."]}}